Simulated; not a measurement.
{"formula": "Cs2PtTeSe", "space_group": "Imm2", "property": "effective masses", "method": {"name": "r²SCAN+rVV10 without spin–orbit coupling or phonons, as the bare bands' conductivity masses, averaged over each edge's carriers at 300 K", "program": "The DFT code and BoltzTraP2 26.3.1", "known_error": "In our tests against HSE06 with spin–orbit coupling, r²SCAN's mean masses were 8% off for the electrons of 12 semiconductors and 13% off for the holes of nine, which were mostly too light."}, "notes": ["A carrier's mass is the harmonic mean over directions.", "The distance to the next band is the least at one k-point, among the states within 0.1 eV of the edge.", "Spin–orbit coupling on its heavy atoms can change the masses markedly.", "Coordinates of k are in the reciprocal axes of the conventional cell.", "The remaining notes are on the crystal's structure and ground state.", "Without spin–orbit coupling, a narrow gap in r²SCAN+rVV10 of a compound of Sb, Te, Hg or Tl can be too wide as well as too narrow."], "structure": {"cell": {"a": 3.926, "b": 10.944, "c": 8.034}, "sites": [["Cs", "4d", 0, 0.196, 0], ["Pt", "2a", 0, 0, 0.474], ["Te", "2b", 0, 0.5, 0.1912], ["Se", "2b", 0, 0.5, 0.7754]], "relaxed_in": "r²SCAN+rVV10", "starting_structure": "a calculated one from the Open Quantum Materials Database"}, "values": {"electron_mass_mₑ": 0.86, "electron_masses_by_direction_mₑ": {"along a": 0.49, "along c": 0.86, "along b": 3.3}, "electron_density_of_states_mass_mₑ": 2.5, "effective_density_of_conduction_states_at_300_K_per_cm3": 1e+20, "conduction_bottom_at": "near k = (0.28, 0, 0.56)", "distance_to_the_next_conduction_band_eV": 1.47, "hole_mass_mₑ": 1.1, "hole_masses_by_direction_mₑ": {"along c": 0.8, "along a": 0.97, "along b": 1.9}, "hole_density_of_states_mass_mₑ": 1.1, "effective_density_of_valence_states_at_300_K_per_cm3": 3e+19, "valence_top_at": "Γ", "distance_to_the_next_valence_band_eV": 0.55}, "ground_state": {"method": "r²SCAN+rVV10", "program": "dft", "energy_above_hull_meV_per_atom": 15, "magnetic_order": "none"}, "run_times": {"this_property": ["r²SCAN+rVV10 single point with band energies, 3 runs (5 atoms, 72 k-points): from 11 s (bands at 1 k-point) to 15 s (bands at 60 k-points) on 4 vCPUs, summing to 40 s.", "r²SCAN+rVV10 single point with band energies, 4 runs (5 atoms, 72 k-points): from 10 s to 14 s (both of those: bands at 320 k-points) on 16 vCPUs (Intel Xeon), summing to 47 s.", "BoltzTraP2, band interpolation and Boltzmann transport (5 atoms, 2 bands, 697 irreducible k-points): 19 s on 4 vCPUs (AMD EPYC).", "Together these used 16 vCPU-minutes."]}}